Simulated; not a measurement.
{"formula": "CsBiFeCl6", "space_group": "C2", "property": "electric field gradients and quadrupole couplings", "method": {"name": "r²SCAN+U+rVV10 (U = 2.5 eV on Fe)", "program": "dft", "known_error": "In our tests on 74 crystals, none a known magnet or with a U, 83 quadrupole couplings lay typically 10% from the measured ones, but small ones can be far off, and in four salts with nearly degenerate d orbitals Fe's Mössbauer splittings were mostly 1.6 to 3 times too large."}, "notes": ["The gradients are for atoms at rest. Vzz is the tensor's principal value of largest size. A coupling is the size of eQVzz/h, for the isotope's tabulated quadrupole moment Q (Stone, IAEA, INDC(NDS)-0833, 2021, and for Bi arXiv:2503.19488). A site's number counts its element's sites in the structure's order. The gradients are calculated with harder PAW data than usual, which can change the gradients at elements other than Bi by about a tenth.", "Spin–orbit coupling is left out, which can move the gradients at and beside Bi. In our tests it moved some heavy elements' by next to nothing, and Bi's in Bi₂Se₃ by over half.", "The gradients are those of the magnetic state, whose order, uneven filling of the orbitals or slight distortion can give a site a gradient or an asymmetry that the structure's symmetry forbids. Where it makes a site's atoms differ, the largest is given. An NQR line leaves out the hyperfine field of that order, which would split it.", "The remaining notes are on the crystal's structure and ground state.", "The crystal's structure is within 0.1 Å of space group P312.", "In our tests on five chlorides and bromides, the gap in r²SCAN with a U was up to 1.5 eV too narrow.", "With spin–orbit coupling a gap in r²SCAN+U+rVV10 is usually too narrow, so it needn't be nearer the real one than the gap without.", "r²SCAN+U+rVV10 can choose the wrong magnetic order, or give one to a crystal that really has none.", "With a U, an order of the d orbitals can distort a crystal far more than it really does."], "caution": "Some of these results are doubtful; see the notes after them.", "structure": {"cell": {"a": 6.765, "b": 11.741, "c": 7.638, "beta": 90.23}, "sites": [["Cs", "2a", 0, 0, 0], ["Bi", "2b", 0, 0.3325, 0.5], ["Fe", "2b", 0, 0.6673, 0.5], ["Cl", "4c", 0.1296, 0.5136, 0.6931], ["Cl", "4c", 0.1648, 0.8101, 0.6919], ["Cl", "4c", 0.2017, 0.181, 0.6971]], "relaxed_in": "r²SCAN+U+rVV10 (U = 2.5 eV on Fe)", "starting_structure": "a calculated one from the Alexandria database"}, "values": {"sites": {"Cs": {"Vzz_1e21_V_per_m2": -5.78, "asymmetry": 0.05, "isotope": "133Cs", "quadrupole_coupling_size_MHz": 0.479, "highest_NQR_line_MHz": 0.103}, "Bi": {"Vzz_1e21_V_per_m2": 3.12, "asymmetry": 0.22, "Vzz_axis": "at 65° to its shortest bond (to Cl)", "isotope": "209Bi", "quadrupole_coupling_size_MHz": 31.8, "highest_NQR_line_MHz": 5.28}, "Fe": {"Vzz_1e21_V_per_m2": 21.2, "asymmetry": 0.1}, "Cl1": {"Vzz_1e21_V_per_m2": -8.03, "asymmetry": 0.63, "isotope": "35Cl", "quadrupole_coupling_size_MHz": 15.9, "highest_NQR_line_MHz": 8.44}, "Cl2": {"Vzz_1e21_V_per_m2": -7.9, "asymmetry": 0.7, "isotope": "35Cl", "quadrupole_coupling_size_MHz": 15.6, "highest_NQR_line_MHz": 8.42}, "Cl3": {"Vzz_1e21_V_per_m2": -7.95, "asymmetry": 0.84, "isotope": "35Cl", "quadrupole_coupling_size_MHz": 15.7, "highest_NQR_line_MHz": 8.72}}}, "ground_state": {"method": "r²SCAN+U+rVV10", "program": "dft", "energy_above_hull_meV_per_atom": 46, "magnetic_order": "ferromagnetic", "kind_of_order_is_decided_in_this_method": false}, "notes_on_the_results": {"notes": ["By Löwdin's projections, Bi's p orbital along the axis of Vzz holds 0.59 electrons, and the two across it 0.61 each on average. These counts move charge from anions to cations, so they compare only between sites with like neighbours, and to about 0.03 electron. In our tests an imbalance of under 0.2 electron followed the gradient poorly.", "Where the asymmetry is near 1, Vzz's sign and axis say little.", "The remaining notes are on the crystal's structure and ground state.", "The crystal's relaxation began in space group P312 with 9 atoms in the primitive cell, and didn't keep that symmetry.", "The magnetic order is undecided, since the lowest states are too close to rank with confidence.", "The electrons with a U may settle in several states, and this is the lowest that a search found in this cell."]}, "run_times": {"this_property": ["r²SCAN+U+rVV10 single point with electric field gradients (9 atoms, 144 k-points, spin-polarised, 800 eV cutoff): 99 s on 16 vCPUs (Intel Xeon).", "r²SCAN+U+rVV10 single point (9 atoms, 144 k-points, spin-polarised): 19 s on 16 vCPUs (AMD EPYC).", "Together these used 31 vCPU-minutes."]}}